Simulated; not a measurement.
{"formula": "CsYSnTe3", "space_group": "P2_1/m", "property": "effective masses", "method": {"name": "r²SCAN+rVV10 without spin–orbit coupling or phonons, as the bare bands' conductivity masses, averaged over each edge's carriers at 300 K", "program": "The DFT code and BoltzTraP2 26.3.1", "known_error": "In our tests against HSE06 with spin–orbit coupling, r²SCAN's mean masses were 8% off for the electrons of 12 semiconductors and 13% off for the holes of nine, which were mostly too light."}, "notes": ["A carrier's mass is the harmonic mean over directions.", "The distance to the next band is the least at one k-point, among the states within 0.1 eV of the edge.", "Spin–orbit coupling on its heavy atoms can change the masses markedly.", "Coordinates of k are in the reciprocal axes of the conventional cell.", "The remaining notes are on the crystal's structure and ground state.", "Without spin–orbit coupling, a narrow gap in r²SCAN+rVV10 of a compound of Sb, Te, Hg or Tl can be too wide as well as too narrow.", "With spin–orbit coupling a gap in r²SCAN+rVV10 is usually too narrow, so it needn't be nearer the real one than the gap without."], "values": {"electron_mass_mₑ": 0.38, "electron_masses_by_direction_mₑ": {"along b": 0.15, "at 6° from a": 1.2, "at 6° from the normal to the ab plane": 9.3}, "electron_density_of_states_mass_mₑ": 1.1, "effective_density_of_conduction_states_at_300_K_per_cm3": 3e+19, "conduction_bottom_at": "Γ", "distance_to_the_next_conduction_band_eV": 0.4, "hole_mass_mₑ": 1.2, "hole_masses_by_direction_mₑ": {"along b": 0.74, "at 2° from [101]": 0.87, "at 11° from [10−1]": 21}, "hole_density_of_states_mass_mₑ": 3.0, "effective_density_of_valence_states_at_300_K_per_cm3": 1.3e+20, "valence_top_at": "near k = (0, 0.05, 0)", "distance_to_the_next_valence_band_eV": 0.28}, "structure": {"cell": {"a": 9.72, "b": 4.41, "c": 12.057, "beta": 111.34}, "sites": [["Cs", "2e", 0.2224, 0.25, 0.2711], ["Y", "2e", 0.6296, 0.25, 0.1557], ["Sn", "2e", 0.1276, 0.25, 0.5539], ["Te", "2e", 0.1278, 0.25, 0.7891], ["Te", "2e", 0.6039, 0.25, 0.8965], ["Te", "2e", 0.6579, 0.25, 0.4233]], "relaxed_in": "r²SCAN+rVV10", "starting_structure": "a calculated one from the Alexandria database"}, "ground_state": {"method": "r²SCAN+rVV10", "program": "dft", "energy_above_hull_meV_per_atom": 6, "magnetic_order": "none"}, "run_times": {"this_property": ["r²SCAN+rVV10 single point with band energies, 6 runs (12 atoms, 18 k-points): from 12 s (bands at 39 k-points) to 30 s (bands at 320 k-points) on 16 vCPUs (Intel Xeon), summing to 2.4 min.", "r²SCAN+rVV10 single point with band energies (12 atoms, 18 k-points, bands at 2 k-points): 15 s on 4 vCPUs (Intel Xeon).", "BoltzTraP2, band interpolation and Boltzmann transport (12 atoms, 5 bands, 654 irreducible k-points): 23 s on 4 vCPUs (AMD EPYC).", "Together these used 41 vCPU-minutes."]}}